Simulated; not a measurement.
{"formula": "SrGa2Si2O8", "space_group": "P2_1/c", "property": "point defect", "of": {"defect": "Li on Sr's site"}, "method": {"name": "HSE06 supercell at one k-point, with the atoms held where r²SCAN left them after a search in PBEsol, and corrected for its size", "program": "VASP 6.6.1, with our DFT code for the band gap and the permittivities, and pydefect 0.10.1 for the correction", "known_error": "Only two deep acceptors' levels were checked, which were 0.06 and 0.13 eV deeper than measured; it binds localised holes less deeply than our study in r²SCAN, by up to 2 eV in the widest gaps."}, "notes": ["Charges from +1 to −1 were calculated, in a supercell of 104 atoms whose images lie 12.2 Å apart. There, at one mean-value k-point, away from Γ, VASP relaxed nine defect structures with PBEsol, and then, with r²SCAN, the best at each charge that the defect held. A relaxation stops, often at its first step in the second functional, once it is predicted to gain under 4 meV more in the first or 8 meV in the second, and that gain is counted. One that runs out of steps may have up to 50 meV left. The size correction (after Kumagai and Oba) uses a static permittivity of 6.5 to 7.1 by axis.", "Only the nearest neighbours are listed, so longer bonds may be left out.", "The remaining notes are on the crystal's structure and ground state.", "The gap in r²SCAN is typically 20 to 30% too narrow, by our tests."], "caution": "Some of these results are doubtful; see the notes after them.", "structure": {"cell": {"a": 8.406, "b": 9.512, "c": 9.01, "beta": 90.72}, "sites": [["Sr", "4e", 0.2484, 0.0865, 0.1113], ["Ga", "4e", 0.0731, 0.6902, 0.0534], ["Ga", "4e", 0.4305, 0.0747, 0.7282], ["Si", "4e", 0.0595, 0.0817, 0.7435], ["Si", "4e", 0.4463, 0.7008, 0.062], ["O", "4e", 0.0115, 0.0689, 0.3098], ["O", "4e", 0.0593, 0.6285, 0.6232], ["O", "4e", 0.0635, 0.1932, 0.6074], ["O", "4e", 0.2365, 0.0741, 0.8197], ["O", "4e", 0.2747, 0.6441, 0.0067], ["O", "4e", 0.4261, 0.1965, 0.5727], ["O", "4e", 0.4382, 0.6363, 0.6193], ["O", "4e", 0.4842, 0.0985, 0.3058]], "relaxed_in": "r²SCAN", "starting_structure": "a calculated one from the Materials Project"}, "values": {"host_band_gap_eV": 5.97, "stable_charges": [0, -1], "further_charges_may_be_stable": true, "transition_levels": [{"charges": "0/-1", "above_valence_band_eV": 0.82, "below_conduction_band_eV": 5.15}]}, "ground_state": {"method": "r²SCAN", "program": "our DFT code", "energy_above_hull_meV_per_atom": 0, "magnetic_order": "none"}, "notes_on_the_results": {"notes": ["VASP then ran HSE06 on two of the defect's structures and on the perfect cell, with the atoms held. Those are the states that were stable in r²SCAN or might become so, and the hybrid hasn't tested any other charge. The valence-band top is the perfect cell's highest level, moved by r²SCAN's step from its k-point to the true top, and the gap of 6.0 eV is HSE06's by our DFT code.", "As the Fermi level rises through the gap, the defect's charge goes from 0 to −1. (0/−1) lies 0.82 eV above the valence-band top and 5.15 eV below the conduction-band bottom. No positive state was found to be stable in the gap (but no starting structure put a second hole into the first one's distortion).", "Counting from the valence-band top, the study from r²SCAN's energies, in the same gap, has (0/−1) at 1.74 eV. That study's energy at a charge of 0 isn't plain r²SCAN's, whose self-interaction tends to spread a carrier. The trapped hole's energy is taken from its orbital, as calculated in the same structure without that carrier.", "At a charge of −1, it has 3 O at 2.01 to 2.12 Å, where Sr had 7 O at 2.57 to 2.70 Å (of which 4 O are now 3.15 to 3.40 Å away), and lies 0.9 Å off the site. At a charge of 0, with one unpaired electron and 67% of the atoms' spin on one O, it has 3 O at 2.02 to 2.09 Å, where Sr had 7 O at 2.57 to 2.70 Å (of which 4 O are now 3.19 to 3.45 Å away), and lies 0.9 Å off the site.", "With self-interaction taken out, the study in r²SCAN traps a hole 1.74 eV from the valence-band top, at a charge of 0. Methods can differ by half an eV or more on such a carrier, even on one structure.", "HSE06 often makes so wide a gap too narrow, by a few tenths of an eV or, in the widest, by over 2 eV, so levels may lie further from one edge or both than is given, and one just inside the true gap may be missed.", "The remaining notes are on the crystal's structure and ground state.", "Learned potentials relaxed some other structures of this formula and put them higher, and DFT didn't calculate them, so one may still be lower."]}, "run_times": {"this_property": ["Our DFT code, r²SCAN single point (52 atoms, 16 k-points): 17 s on 16 vCPUs (Intel Xeon).", "Our DFT code, HSE06 single point (52 atoms, 8 k-points): 2.5 min on 32 vCPUs (Intel Xeon).", "Our DFT code, r²SCAN single point with band energies (52 atoms, 36 k-points, bands at 4 k-points): 33 s on 16 vCPUs (Intel Xeon).", "Our DFT code, r²SCAN DFPT Γ-point phonons, permittivity and Born charges with their ground state (52 atoms, 16 k-points, further k-points of its own for the field's response): 5.0 min on 16 vCPUs (Intel Xeon).", "pydefect, finite-size charge corrections, 18 runs: 2 to 3 s each on 4 vCPUs (AMD EPYC), summing to 47 s.", "Its runs, timed or not, include those on the perfect crystal, and the semilocal search for the defect's structures."]}}